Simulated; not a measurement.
{"formula": "SrTiGe2O7", "space_group": "C2", "property": "refractive index and optical absorption", "method": {"name": "r²SCAN by independent particles, moved to HSE06's gap, without excitons, local fields, phonons or spin–orbit coupling", "program": "dft", "known_error": "In our tests on 54 crystals with direct gaps over 1.2 eV, it missed the refractive index measured below the gap by 3% on average, while Abbe numbers were about a quarter too high, and absorption near the edge was often only half the measured."}, "notes": ["The onsets share the error of HSE06's gap. In our tests on 35 oxides of early transition metals to which it gave over 4 eV, HSE06's gap was always wider than the measured one, mostly an edge of absorption, by 1.0 eV on average.", "The remaining notes are on the crystal's structure and ground state.", "In a wide-gap oxide of Ti, V, Nb, Ta, Mo or W, the gap in r²SCAN is typically 0 to 15% below the measured edge of absorption, by our tests."], "structure": {"cell": {"a": 7.033, "b": 8.495, "c": 4.776, "beta": 98.83}, "sites": [["Sr", "2a", 0, 0, 0], ["Ti", "2a", 0, 0.5842, 0], ["Ge", "4c", 0.2214, 0.2637, 0.4328], ["O", "2b", 0, 0.1758, 0.5], ["O", "4c", 0.1222, 0.7705, 0.2539], ["O", "4c", 0.166, 0.4348, 0.2293], ["O", "4c", 0.2027, 0.6168, 0.7837]], "relaxed_in": "r²SCAN", "starting_structure": "a calculated one from the Alexandria database"}, "values": {"refractive_index_at_long_wavelengths": 1.9, "electronic_permittivity": 3.61, "refractive_index_at_589_nm": 1.94, "refractive_index_at_589_nm_by_polarisation": {"along b": 1.92, "at 15° from c": 1.93, "at 24° from a": 1.96}, "birefringence_at_long_wavelengths": 0.037, "birefringence_at_589_nm": 0.041, "abbe_number": 31, "onset_of_direct_absorption_at_1_per_μm_eV": 4.94, "onset_above_band_gap_eV": 0.12, "onset_of_direct_absorption_at_10_per_μm_eV": 5.07, "direct_absorption_at_589_nm_per_μm": 0, "efficiency_of_an_ideal_solar_cell_0.5_μm_thick_by_direct_absorption_percent": 0.0}, "ground_state": {"method": "r²SCAN", "program": "dft", "energy_above_hull_meV_per_atom": 56, "magnetic_order": "none"}, "notes_on_the_results": {"notes": ["Every transition is moved up by 1.34 eV, which makes the least direct gap 4.84 eV, as in HSE06. That is also its band gap, to within 0.02 eV.", "The transition across r²SCAN's least direct gap, at Γ, is weak: its Kane energy 2|p|²/m is 0.11 eV, as a mean over polarisations. The first transition at that point whose mean Kane energy is 1 eV or more lies 1.20 eV higher.", "Some polarisation reaches 1 per μm at 4.86 eV, and at 5.03 eV all of them do, a spread of 0.17 eV. The first polarisation lies at 15° from c and the last along b, 90° apart.", "Up to 12 eV, the mean ε₂, smoothed, has peaks of 3.9 at 6.3 eV, 3.4 at 7.2 eV and 2.9 at 8.4 eV."]}, "run_times": {"this_property": ["HSE06 single point with band energies (11 atoms, 36 k-points, bands at 7 k-points): 24 s on 16 vCPUs (AMD EPYC).", "r²SCAN single point with independent-particle optics, 2 runs (11 atoms, 120 k-points): 18 s (1 k-point for the optics, 28 empty bands) and 2.7 min (42 empty bands) on 4 vCPUs (AMD EPYC).", "Together these used 18 vCPU-minutes."]}}